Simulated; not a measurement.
{"formula": "PtAg3", "space_group": "R-3m", "property": "orbital make-up of the electronic states", "method": {"name": "r²SCAN, with Löwdin's projections of the states", "program": "our DFT code", "known_error": "In our tests on 61 crystals, our DFT code and VASP agreed within 0.05 eV on a centre and 1 point on a share nine times in ten, but another choice of orbitals often changes a share by 10 to 60% of itself, and typically moves a centre by 0.1 eV, or by 0.3 for an early metal's d and 0.7 for a metal's p."}, "notes": ["Our DFT code projects the states on free atoms' orbitals, made orthogonal by Löwdin's method, and our own script averages over energy, so counts and shares are approximate.", "A shell's centre is the mean energy of the middle 80% of its filled states, over all its element's atoms, and its marks are the means around their 10% and 90% points. Its count includes its share of the bonds, so a formally empty shell has one too.", "Energies are from the Fermi level, and states are counted down to −12 eV. A shell may have gaps between its marks, so its centre is a mean and needn't be a level. Weight in a distant band can pull a mark far out, and the centre too.", "Densities of states are of both spins, and are converged to about 5%, except beside narrow peaks and in dips. Those at the Fermi level are averaged over about 0.1 eV, so beside a steep edge they take in its tail.", "These states are calculated without spin–orbit coupling, which would split Pt 5d."], "caution": "Some of these results are doubtful; see the notes after them.", "values": {"filled_shells": {"Pt 5d": {"electrons_per_atom": 9.1, "centre_eV": -2.76, "lower_mark_eV": -5.4, "upper_mark_eV": -1.0}, "Ag 4d": {"electrons_per_atom": 9.9, "centre_eV": -4.76, "lower_mark_eV": -6.3, "upper_mark_eV": -3.1}}, "states_at_the_fermi_level_per_eV_per_atom": 0.33, "mean_states_per_eV_per_atom_in_ranges_from_the_fermi_level": {"−1.5 to 0 eV": 0.6, "−0.3 to 0 eV": 0.33, "0 to 0.3 eV": 0.32, "0 to 1.5 eV": 0.3}, "shares_at_the_fermi_level_percent": {"Pt 5d": 45, "Ag 4d": 9, "the rest": 46}, "states_at_the_fermi_level_per_eV_per_atom_of_its_element": {"Pt 5d": 0.59, "Ag 4d": 0.04}}, "structure": {"cell": {"a": 2.835, "c": 28.488}, "sites": [["Pt", "3a", 0, 0, 0], ["Ag", "3b", 0, 0, 0.5], ["Ag", "6c", 0, 0, 0.2509]], "relaxed_in": "r²SCAN", "starting_structure": "a calculated one from the Alexandria database"}, "ground_state": {"method": "r²SCAN", "program": "our DFT code", "energy_above_hull_meV_per_atom": 6, "magnetic_order": "none"}, "notes_on_the_results": {"notes": ["Within 1.5 eV of the Fermi level the density of states, per eV and atom and averaged over about 0.1 eV, is highest (1.18) at −1.30 eV. Within 1.5 eV of the Fermi level it is lowest (0.26) at the upper end of that range.", "The rest of the states lies in shells that aren't named, such as most elements' outer s, or in no orbital, as between the atoms. At the Fermi level it is so large that the named shells are a poor description. Most metals' empty p shells aren't projected on, so their neighbours' counts and shares take in part of that weight."]}, "run_times": {"this_property": ["Our DFT code, r²SCAN single point with density of states (4 atoms, 14×14×14 k-mesh, 27×27×27 k-mesh for the density of states): 22 s on 16 vCPUs (AMD EPYC)."]}}